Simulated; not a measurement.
{"formula": "CuFeS2", "space_group": "I-42d", "property": "sound speeds, the Debye temperature, and rough estimates of the thermal conductivity", "method": {"name": "Christoffel's equation for sound, starting from the crystal as relaxed in BLYP", "program": "dft", "run_in": "BLYP", "by_quantity": ["Debye temperature, longitudinal speed of sound, transverse speed of sound: BLYP, from the elastic constants"], "in_general": "The elastic constants, from strained cells in the ground state's own method, give the speeds and the Debye temperature. Cahill's model gives the conductivity of a glass, and Slack's formula a rough one for the crystal, with no scattering calculated and the anharmonicity guessed from Poisson's ratio. In our test on 51 measured crystals, with r²SCAN's elastic constants, Slack's was typically off by a factor of 2.6, either way. The ground state's own program gives the stresses. Our own scripts fit the elastic constants to them, and apply the published formulas.", "caveats": ["The ground state's runs didn't search the filling of the open d or f shell, so a state of lower energy, perhaps with a gap, may have been missed."]}, "structure": {"cell": {"a": 5.372, "c": 10.611}, "sites": [["Cu", "4a", 0, 0, 0], ["Fe", "4b", 0, 0, 0.5], ["S", "8d", 0.2622, 0.25, 0.125]], "relaxed_in": "BLYP", "starting_structure": "a measured one from the Crystallography Open Database"}, "values": {"longitudinal_sound_speed_of_a_polycrystal_in_km/s": 4.99, "shear_sound_speed_of_a_polycrystal_in_km/s": 2.54, "Debye_mean_of_the_sound_speeds_in_km/s": 2.83, "highest_sound_speed_in_any_direction_in_km/s": 5.22, "lowest_sound_speed_in_any_direction_in_km/s": 2.11, "acoustic_impedance_of_a_polycrystal_in_MRayl": 19.9, "Debye_temperature_from_the_elastic_constants_in_K": 315, "least_lattice_thermal_conductivity_at_300_K_by_Cahill's_model_in_W/(m_K)": 0.72, "lattice_thermal_conductivity_at_300_K_by_Slack's_formula_in_W/(m_K)": null}, "notes_on_the_results": {"notes": ["Sound, from the elastic constants by the DFT code's BLYP: in a polycrystal 4.99 km/s lengthwise and 2.54 in shear, from a bulk modulus of 64.9 GPa, a shear modulus of 25.7 GPa and a density of 3.98 g/cm³. Its acoustic impedance is 19.9 MRayl.", "The three waves' speeds in km/s are 4.74, 2.87 and 2.86 along a; 4.69, 2.86 and 2.86 along c. Over all directions they range from 2.11 to 5.22.", "Debye temperature: 315 K, from a mean speed of 2.83 km/s, which is over the single crystal's directions and weights the slowest waves most.", "Cahill's model gives 0.72 W/(m K) at 300 K for the conductivity that its lattice would have as a glass, which is roughly the least that it could have.", "In BLYP it is a metal, whose electrons carry and scatter heat, so Slack's estimate is left out."]}, "run_times": {"this_calculation": ["BLYP relaxation in a fixed cell for the elastic constants, 5 runs (8 atoms, 13×13×13 k-mesh, spin-polarised): from 47 s (2 steps) to 10 min (5 steps) on 16 vCPUs, summing to 32 min."]}}